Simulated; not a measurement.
{"formula": "SrGa2As2O7", "space_group": "R32", "property": "point defect", "of": {"defect": "Co on As's site"}, "method": {"name": "r²SCAN supercell at one k-point, searched from several starting structures in PBEsol, corrected for its size, and set against HSE06's band edges", "program": "VASP 6.6.1, with our DFT code for the band edges and the permittivity, and pydefect 0.10.1 for the correction", "known_error": "Twenty-nine levels of Ti to Cu, nearly all in tetrahedral semiconductors, were 0.2 eV from measured ones on average, but both in gaps of over 3.5 eV were 0.8 too high; formation energies were 0.5 eV off for Schottky and Frenkel pairs, nearly all in halides, and a like calculation of neutral oxygen vacancies was 0.8 eV off."}, "notes": ["Charges from +2 to −4 were calculated, in a supercell of 48 atoms whose images lie 10.1 Å apart. There, at one mean-value k-point, away from Γ, VASP relaxed 33 defect structures with PBEsol, and then, with r²SCAN, the best at each charge that the defect held. A relaxation stops, often at its first step in the second functional, once it is predicted to gain under 4 meV more in the first or 8 meV in the second, and that gain is counted. One that runs out of steps may have up to 50 meV left. The size correction (after Kumagai and Oba) uses a static permittivity of 5.5 to 11.3 by axis.", "An electron that might trap itself beside it wasn't sought. Only the nearest neighbours are listed, so longer bonds may be left out.", "The remaining notes are on the crystal's structure and ground state.", "The gap in r²SCAN is typically 20 to 30% too narrow, by our tests."], "caution": "Some of these results are doubtful; see the notes after them.", "values": {"stable_charges": null, "transition_levels": null, "formation_energy_with_fermi_level_at_valence_band_top_eV": null, "formation_energy_with_fermi_level_in_mid_gap_eV": null}, "structure": {"cell": {"a": 5.26, "c": 24.33}, "sites": [["Sr", "3a", 0, 0, 0], ["Ga", "6c", 0, 0, 0.4275], ["As", "6c", 0, 0, 0.231], ["O", "3b", 0, 0, 0.5], ["O", "18f", 0.0209, 0.4006, 0.9353]], "relaxed_in": "r²SCAN", "starting_structure": "a calculated one from the Open Quantum Materials Database"}, "ground_state": {"method": "r²SCAN", "program": "our DFT code", "energy_above_hull_meV_per_atom": 10, "magnetic_order": "none"}, "notes_on_the_results": {"notes": ["The perfect crystal gains by a distortion that a defect or a carrier set off in another calculation, so it is probably unstable at 0 K, and these numbers are for the undistorted form.", "The band edges are HSE06's, by our DFT code, 5.4 eV apart. Aligned by the mean electrostatic potential, HSE06's valence-band top lies 0.53 eV below r²SCAN's, and its conduction-band bottom 0.37 eV above r²SCAN's, whose gap is 4.48 eV with the supercell's settings. Unless it is said below, a deep level stays put while those edges move, so its depth changes by that edge's shift.", "The defect's levels aren't settled, since at a charge of +2, −3 and −4 the whole cell rearranged. Started from the same rearrangement, the perfect supercell gains nothing that matters in PBEsol, so the rearrangement is the defect's own, and reaches too far for this cell.", "The study goes on without counting those runs of the defect, so none of the numbers below is settled. That leaves no calculated state at a charge of +2, −3 and −4, though one there may be stable. It may lie far lower, so any formation energy below may be far too high, and any charge beyond those that were calculated is a guess. As the Fermi level rises through the gap, the defect's charge goes from 0 to −1, then −2. (0/−1) lies 2.47 eV above the valence-band top and 2.91 eV below the conduction-band bottom. (−1/−2) lies 4.61 eV above the valence-band top and 0.77 eV below the conduction-band bottom.", "At a charge of 0, with four unpaired electrons and 75% of the atoms' spin on one Co, it has 3 O at 1.77 Å, where As had 3 O at 1.79 Å, and lies 0.9 Å off the site. At a charge of −1, with three unpaired electrons and 87% of the atoms' spin on one Co, it has 3 O at 1.82 to 1.87 Å, where As had 3 O at 1.79 Å, and lies 0.8 Å off the site. At a charge of −2, with two unpaired electrons and 91% of the atoms' spin on one Co, it has 3 O at 1.83 to 2.09 Å, where As had 3 O at 1.79 Å, and lies 0.8 Å off the site, and one O atom has moved 0.9 Å off its site.", "Formation energy, not settled: 2.30 eV with the Fermi level in mid-gap (2.52 eV at the valence-band top and −1.16 eV at the conduction-band bottom), under the conditions of growth that favour the defect most, with chemical potentials, counted from the elements at 0 K, of −0.90 eV for Co and −0.08 eV for As, in equilibrium with solid SrAs₂O₄ (structure by analogy), solid CoAs₃ from the Materials Project, solid As₂O₃ from the Materials Project and solid Sr₃(AsO₄)₂ from the Materials Project. Where the energy is below zero, the defect would form until it had moved the Fermi level. These energies put the crystal 10 meV per atom above its competing phases of other formulas, which is within the functional's error, so it is taken as level with them, which narrows the chemical potentials' range or fixes them.", "At a charge of 0 the defect can capture an electron from the conduction-band bottom, which frees 2.91 eV. Its luminescence isn't settled, since its levels aren't, so these numbers are only for information. The atoms then move, by 2.9 amu^½ Å in mass-weighted distance, and give 1.02 eV to phonons, so the emission peaks at 1.89 eV. Of that relaxation, 0.44 eV is the correction for the cell's size, mostly for the ions' polarisation beyond it. The motion and its forces are only those within the cell. By the forces that set off that motion, the phonons' mean energy is 69 meV, and so the Huang–Rhys factor is 15. That makes the band 0.62 eV wide at half its height in the cold, and 0.67 eV at 300 K. The two states' parabolas cross 0.87 eV up, which is the classical barrier to capture without light. Any error in HSE06's gap passes into these energies.", "At a charge of +2, +1, −2, −3 and −4 at least one starting structure didn't settle, or rearranged the whole cell, and is left out. Where Co has a partly filled d or f shell, its levels are less sure, since r²SCAN misplaces such a shell.", "These further numbers aren't settled. States at a charge of +2, −3 and −4 aren't counted, since the whole cell rearranged. If they are counted, then by r²SCAN's own states, at +2, +1, 0, −1, −2, −3 and −4, (+2/0) lies 0.57 eV above the valence-band top, (−1/−3) lies 0.84 eV below the conduction-band bottom and (−3/−4) lies 0.03 eV below the conduction-band bottom."]}, "run_times": {"this_property": ["Our DFT code, r²SCAN single point (12 atoms, 49 k-points): 8 s on 4 vCPUs (AMD EPYC).", "Our DFT code, HSE06 single point with band energies (12 atoms, 36 k-points, bands at 2 k-points): 37 s on 16 vCPUs (AMD EPYC).", "Our DFT code, r²SCAN single point with band energies (12 atoms, 108 k-points, bands at 4 k-points): 11 s on 4 vCPUs (AMD EPYC).", "Our DFT code, r²SCAN DFPT Γ-point phonons, permittivity and Born charges with their ground state (12 atoms, 49 k-points, further k-points of its own for the field's response): 16 s on 16 vCPUs (AMD EPYC).", "pydefect, finite-size charge corrections, 43 runs: 2 to 4 s each on 4 vCPUs (AMD EPYC), summing to 2.1 min.", "Its runs, timed or not, include those on the perfect crystal, and any on an element, but not those behind its hull of competing phases."]}}